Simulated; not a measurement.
{"formula": "KNa3Al4Se6", "space_group": "C2/m", "property": "spin–orbit splittings at the band edges", "method": {"name": "r²SCAN with spin–orbit coupling", "program": "dft", "known_error": "In our tests on 11 semiconductors with no atom heavier than tellurium, r²SCAN's split-off energies were typically 5% under the measured ones (in Carrier and Wei, arXiv:cond-mat/0403409), while its gaps are usually too narrow, and its spin splittings have had only one test against measurement (Sakano et al., arXiv:1205.3005)."}, "notes": ["The bands, and so the gap, were made self-consistent with spin–orbit coupling, with no atom moved.", "The crystal has an inversion, which with time reversal keeps every level twofold, so no band's spins are split.", "Coordinates of k are in the reciprocal axes of the conventional cell.", "The remaining notes are on the crystal's structure and ground state.", "The gap in r²SCAN+rVV10 is typically 20 to 30% too narrow, by our tests."], "structure": {"cell": {"a": 6.882, "b": 11.913, "c": 8.76, "beta": 105.22}, "sites": [["K", "2a", 0, 0, 0], ["Na", "2d", 0, 0.5, 0.5], ["Na", "4h", 0, 0.158, 0.5], ["Al", "8j", 0.0499, 0.3324, 0.1518], ["Se", "4i", 0.2636, 0, 0.7299], ["Se", "8j", 0.2319, 0.323, 0.7273]], "relaxed_in": "r²SCAN+rVV10", "starting_structure": "a calculated one, made by putting other elements into a structure from the Materials Project or the Crystallography Open Database and relaxing it with the learned potential PET-OMat"}, "values": {"r²SCAN_gap_without_the_coupling_eV": 2.27, "r²SCAN_gap_with_the_coupling_eV": 2.26, "valence_top_at": "zone-boundary point k = (0, 0, 0.5)", "conduction_bottom_at": "zone-boundary point k = (0.5, 0.5, −0.5)", "valence_spin_splitting_meV": 0, "valence_spin_splitting_coefficient_α_eV_Å": 0, "conduction_spin_splitting_meV": 0, "conduction_spin_splitting_coefficient_α_eV_Å": 0}, "ground_state": {"method": "r²SCAN+rVV10", "program": "dft", "energy_above_hull_meV_per_atom": 14, "magnetic_order": "none"}, "notes_on_the_results": {"notes": ["Without the coupling, neither edge is a threefold level that lies clear of the other bands, so no split-off energy is given."]}, "run_times": {"this_property": ["r²SCAN single point (14 atoms, 30 k-points): 8 s on 4 vCPUs (Intel Xeon 6975P-C).", "r²SCAN single point (14 atoms, 135 k-points): 5 s on 16 vCPUs (AMD EPYC).", "r²SCAN single point with band energies, 2 runs (14 atoms, 30 k-points): 26 s (bands at 17 k-points) and 46 s (bands at 78 k-points) on 4 vCPUs (Intel Xeon).", "r²SCAN single point with band energies (14 atoms, 30 k-points, bands at 57 k-points): 13 s on 16 vCPUs (Intel Xeon).", "r²SCAN+SOC single point with band energies (14 atoms, 30 k-points, with a search for the band edges over many further k-points): 21 s on 16 vCPUs (Intel Xeon).", "Together these used 16 vCPU-minutes."]}}